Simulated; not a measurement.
{"formula": "K3ScS3", "space_group": "C2/m", "property": "effective masses", "method": {"name": "r²SCAN+rVV10 without spin–orbit coupling or phonons, as the bare bands' conductivity masses, averaged over each edge's carriers at 300 K", "program": "The DFT code and BoltzTraP2 26.3.1", "known_error": "We have no test on bands as narrow as its holes', whose masses depend strongly on the functional, and whose real carriers often hop as small polarons, while in our tests the electrons' masses of 12 semiconductors were 8% off HSE06's."}, "notes": ["A carrier's mass is the harmonic mean over directions.", "The distance to the next band is the least at one k-point, among the states within 0.1 eV of the edge.", "Coordinates of k are in the reciprocal axes of the conventional cell.", "The remaining notes are on the crystal's structure and ground state.", "The gap in r²SCAN+rVV10 is typically 20 to 30% too narrow, by our tests."], "structure": {"cell": {"a": 8.6, "b": 13.129, "c": 7.63, "beta": 100.06}, "sites": [["K", "4g", 0, 0.179, 0], ["K", "4h", 0, 0.2495, 0.5], ["K", "4i", 0.3863, 0, 0.1361], ["Sc", "4i", 0.177, 0, 0.6426], ["S", "4i", 0.1007, 0, 0.3124], ["S", "8j", 0.1938, 0.3511, 0.2259]], "relaxed_in": "r²SCAN+rVV10", "starting_structure": "a calculated one from the Alexandria database"}, "values": {"electron_mass_mₑ": 2.3, "electron_masses_by_direction_mₑ": {"at 5° from a": 0.94, "at 5° from the normal to the ab plane": 6.0, "along b": 19}, "electron_density_of_states_mass_mₑ": 3.5, "effective_density_of_conduction_states_at_300_K_per_cm3": 1.6e+20, "conduction_bottom_at": "zone-boundary point k = (0, 1, 0.5)", "distance_to_the_next_conduction_band_eV": 0.73, "hole_mass_mₑ": 6.9, "hole_masses_by_direction_mₑ": {"at 11° from [101]": 3.9, "along b": 7.1, "at 18° from [10−1]": 29}, "hole_density_of_states_mass_mₑ": 8.1, "effective_density_of_valence_states_at_300_K_per_cm3": 5.7e+20, "valence_top_at": "zone-boundary point k = (0, 1, 0.5)", "distance_to_the_next_valence_band_eV": 0.05}, "ground_state": {"method": "r²SCAN+rVV10", "program": "dft", "energy_above_hull_meV_per_atom": 28, "magnetic_order": "none"}, "run_times": {"this_property": ["r²SCAN+rVV10 single point with band energies, 5 runs (14 atoms, 3×3×3 k-mesh): from 6 s (bands at 44 k-points) to 20 s (bands at 320 k-points) on 16 vCPUs (AMD EPYC), summing to 73 s.", "BoltzTraP2, band interpolation and Boltzmann transport (14 atoms, 6 bands, 552 irreducible k-points): 4 s on 4 vCPUs (Intel Xeon).", "Together these used 20 vCPU-minutes."]}}